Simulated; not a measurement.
{"formula": "C12H10Br4Hg2N4", "space_group": "P-1", "property": "spin–orbit splittings at the band edges", "method": {"name": "r²SCAN with spin–orbit coupling", "program": "dft", "known_error": "In our tests on 11 semiconductors with no atom heavier than tellurium, r²SCAN's split-off energies were typically 5% under the measured ones (in Carrier and Wei, arXiv:cond-mat/0403409), while its gaps are usually too narrow, and its spin splittings have had only one test against measurement (Sakano et al., arXiv:1205.3005)."}, "notes": ["The bands, and so the gap, were made self-consistent with spin–orbit coupling, with no atom moved.", "The crystal has an inversion, which with time reversal keeps every level twofold, so no band's spins are split.", "Coordinates of k are in the reciprocal axes of the conventional cell.", "The remaining notes are on the crystal's structure and ground state.", "The gap in r²SCAN+rVV10 is typically 20 to 30% too narrow, by our tests."], "structure": {"cell": {"a": 4.033, "b": 9.188, "c": 11.744, "alpha": 87.91, "beta": 88.44, "gamma": 87.64}, "sites": [["Hg", "2i", 0.1071, 0.1309, 0.217], ["C", "2i", -0.0017, 0.8317, 0.3554], ["C", "2i", 0.026, 0.6842, 0.3873], ["C", "2i", 0.1976, 0.589, 0.3161], ["C", "2i", 0.3023, 0.7929, 0.1884], ["C", "2i", 0.3391, 0.6445, 0.2153], ["C", "2i", 0.453, 0.8484, 0.0828], ["N", "2i", 0.1302, 0.8843, 0.2581], ["N", "2i", 0.423, 0.9838, 0.0518], ["H", "2i", 0.0894, 0.3515, 0.5327], ["H", "2i", 0.1357, 0.0908, 0.5911], ["H", "2i", 0.2238, 0.4732, 0.337], ["H", "2i", 0.4055, 0.2294, 0.9691], ["H", "2i", 0.4757, 0.5738, 0.1571], ["Br", "2i", 0.0672, 0.6488, 0.904], ["Br", "2i", 0.4505, 0.8206, 0.6199]], "relaxed_in": "r²SCAN+rVV10", "starting_structure": "a measured one from the Crystallography Open Database"}, "values": {"r²SCAN_gap_without_the_coupling_eV": 1.93, "r²SCAN_gap_with_the_coupling_eV": 1.9, "valence_top_at": "near k = (0.12, −0.42, 0.46)", "conduction_bottom_at": "Γ", "valence_spin_splitting_meV": 0, "valence_spin_splitting_coefficient_α_eV_Å": 0, "conduction_spin_splitting_meV": 0, "conduction_spin_splitting_coefficient_α_eV_Å": 0}, "ground_state": {"method": "r²SCAN+rVV10", "program": "dft", "energy_above_hull_meV_per_atom": 279, "magnetic_order": "none"}, "notes_on_the_results": {"notes": ["Without the coupling, neither edge is a threefold level that lies clear of the other bands, so no split-off energy is given."]}, "run_times": {"this_property": ["r²SCAN single point (32 atoms, 20 k-points): 14 s on 4 vCPUs (AMD EPYC).", "r²SCAN single point (32 atoms, 96 k-points): 20 s on 16 vCPUs (AMD EPYC).", "r²SCAN single point with band energies, 3 runs (32 atoms, 20 k-points): from 8 s (bands at 37 k-points) to 15 s (bands at 107 k-points) on 16 vCPUs (AMD EPYC), summing to 31 s.", "r²SCAN+SOC single point with band energies (32 atoms, 20 k-points, with a search for the band edges over many further k-points): 18 s on 16 vCPUs (AMD EPYC).", "Together these used 19 vCPU-minutes."]}}